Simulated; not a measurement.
{"formula": "Ca3Ga3TaSi2O14", "space_group": "P321", "property": "Seebeck coefficient against doping and temperature", "of": {"carriers": "electrons"}, "method": {"name": "Boltzmann equation at a constant relaxation time, on r²SCAN's bands with spin–orbit coupling", "program": "The DFT code and BoltzTraP2 26.3.1"}, "notes": ["BoltzTraP2 interpolated the bands from 71 k-points that symmetry leaves distinct, and misses further points near the edges by about 3 meV.", "Each mass is that of one parabolic band with as many electrons and the same conductivity or Seebeck coefficient.", "The values without an axis are for grains of all orientations side by side.", "While one sign of carrier conducts, the coefficient depends on how the relaxation time changes with energy, and not on its length. The second set of values has scattering in proportion to the density of states, which in doped crystals missed measurements by more, nearly always falling short, and sometimes had the wrong sign.", "Doping only moves the Fermi level in the static crystal's bands, which is crude at 10²¹ per cm³. Phonon drag and polarons are left out, and whether the crystal can be so doped or so heated isn't calculated.", "The remaining notes are on the crystal's structure and ground state.", "In a wide-gap oxide of Ti, V, Nb, Ta, Mo or W, the gap in r²SCAN is typically 0 to 15% below the measured edge of absorption, by our tests."], "caution": "Some of these results are doubtful; see the notes after them.", "structure": {"cell": {"a": 8.105, "c": 4.978}, "sites": [["Ca", "3e", 0.4235, 0, 0], ["Ga", "3f", 0.7448, 0, 0.5], ["Ta", "1a", 0, 0, 0], ["Si", "2d", "1/3", "2/3", 0.5511], ["O", "2d", "1/3", "2/3", 0.2304], ["O", "6g", 0.0846, 0.2252, 0.2361], ["O", "6g", 0.1554, 0.679, 0.6903]], "relaxed_in": "r²SCAN", "starting_structure": "a measured one from the Crystallography Open Database"}, "values": {"net_doping_per_cm3": [1e+18, 1e+19, 1e+20, 1e+21], "seebeck_coefficient_microvolt_per_K": {"300 K": [-492, -298, -134, -49], "600 K": [-611, -414, -228, -80], "900 K": [-672, -474, -281, -105]}, "seebeck_coefficient_with_scattering_by_density_of_states_microvolt_per_K": {"300 K": [-422, -229, -65, -36], "600 K": [-524, -327, -143, -28], "900 K": [-591, -394, -202, -45]}, "seebeck_coefficient_by_axis_microvolt_per_K": {"a": {"300 K": [-474, -278, -104, 39], "600 K": [-556, -358, -166, 12], "900 K": [-604, -406, -210, -21]}, "c": {"300 K": [-503, -309, -148, -57], "600 K": [-631, -434, -248, -90], "900 K": [-689, -491, -296, -114]}}, "conductivity_over_relaxation_time_1e18_per_ohm_m_s": {"300 K": [0.031, 0.3, 2.7, 17], "600 K": [0.023, 0.23, 2.2, 14], "900 K": [0.017, 0.17, 1.6, 12]}, "conductivity_over_relaxation_time_by_axis_1e18_per_ohm_m_s": {"a": {"300 K": [0.016, 0.16, 1.3, 2.3], "600 K": [0.0094, 0.092, 0.77, 2.1], "900 K": [0.0052, 0.051, 0.45, 1.7]}, "c": {"300 K": [0.059, 0.59, 5.6, 45], "600 K": [0.051, 0.51, 4.9, 39], "900 K": [0.042, 0.42, 4.0, 32]}}, "fermi_level_above_the_conduction_band_bottom_eV": {"300 K": [-0.08, -0.02, 0.06, 0.22], "600 K": [-0.23, -0.12, 0.02, 0.2], "900 K": [-0.42, -0.24, -0.06, 0.17]}, "conductivity_mass_in_electron_masses": {"300 K": [0.92, 0.93, 1.0, 1.7], "600 K": [1.2, 1.2, 1.3, 2.0], "900 K": [1.6, 1.6, 1.7, 2.4]}, "seebeck_mass_in_electron_masses": {"300 K": [0.99, 1.0, 1.1, 1.6], "600 K": [1.2, 1.2, 1.3, 1.4], "900 K": [1.3, 1.3, 1.3, 1.3]}, "highest_power_factor_over_relaxation_time_1e10_W_per_m_K2_s": {"300 K": 5.6, "600 K": 13, "900 K": 17}, "doping_at_that_power_factor_per_cm3": {"300 K": 5e+20, "600 K": 3e+20, "900 K": 4e+20}, "seebeck_coefficient_at_that_power_factor_microvolt_per_K": {"300 K": -75, "600 K": -148, "900 K": -176}, "with_a_coefficient_of_at_least_100_microvolt_per_K": {"highest_power_factor_over_relaxation_time_1e10_W_per_m_K2_s": {"300 K": 5.2}, "doping_at_that_power_factor_per_cm3": {"300 K": 2e+20}, "seebeck_coefficient_at_that_power_factor_microvolt_per_K": {"300 K": -101}}, "gap_of_these_bands_eV": 4.74}, "ground_state": {"method": "r²SCAN", "program": "dft", "energy_above_hull_meV_per_atom": 4, "magnetic_order": "none"}, "notes_on_the_results": {"notes": ["The bands have a gap of 4.74 eV, against a gap of 4.76 eV without spin–orbit coupling.", "Within 0.3 eV of their bottom, the conduction bands have minima at Γ (one valley).", "The highest power factor is sought among the dopings of 10¹⁷ to 10²¹ per cm³ that give the coefficient the carriers' own sign, and leave the Fermi level within 0.5 eV of the gap. At 300 K its coefficient is under 100 μV/K in size, so the carriers' own conduction of heat would leave a poor thermoelectric."], "on_the_method": {"known_error": "In our only tests with gaps over 1 eV in r²SCAN, on three oxides and TiCoSb, whose gaps reach 2.2 eV, it fell short of all 14 measured coefficients, typically by a third."}}, "run_times": {"this_property": ["r²SCAN+SOC single point with band energies, 3 runs (23 atoms, 36 k-points): from 37 s (bands at 18 k-points) to 92 s (bands at 66 k-points) on 16 vCPUs (AMD EPYC), summing to 3.2 min.", "BoltzTraP2, band interpolation and Boltzmann transport (23 atoms, 38 bands, 71 irreducible k-points): 10 s on 4 vCPUs (AMD EPYC).", "BoltzTraP2, band interpolation and search for valleys (23 atoms, 38 bands, 71 irreducible k-points): 4 s on 4 vCPUs (AMD EPYC).", "Together these used 52 vCPU-minutes."]}}